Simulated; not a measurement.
{"formula": "CsCr4VSe8", "space_group": "P-1", "property": "magnetic ground state among collinear orders", "method": {"name": "r²SCAN", "program": "dft", "known_error": "On insulators without a U in our tests, it told rightly whether a magnet has a net moment or is an antiferromagnet in 124 of 135, missed measured ordered moments by 0.4 μB on average, and gave an order to 9 of 22 that really have none. Its competing phases and elements may have used any of our builds. Put on one zero, their energies agreed within 0.13 meV per atom in nine of ten, but about one magnetic run in fifty ended in another state."}, "notes": ["The moments are spins alone, and a site's is that within a sphere whose radius is about 0.4 of its atom's shortest bond.", "A label such as Cr1 counts that element's sites, in the structure's order."], "caution": "Some of these results are doubtful; see the notes after them.", "values": {"magnetic_order": "ferromagnetic", "kind_of_order_is_decided_in_this_method": true, "net_moment_μB_per_formula_unit": 14.0, "magnetisation_T": 0.52, "site_moments_μB": {"Cr1": 2.93, "Cr2": 2.97, "V": 1.84, "Se1": -0.09, "Se2": -0.1, "Se3": -0.16, "Se4": -0.11}, "list_of_orders": [{"order": "parallel spins", "energy_meV_per_magnetic_atom": 0}, {"order": "spins opposed in none of the Cr1–Cr2 pairs at 3.17 Å, none of the Cr1–V pairs at 3.55 Å, all of the Cr1–Cr1 pairs at 3.84 Å, none of the Cr2–V pairs at 4.68 Å, none at 4.73 Å and none of the Cr1–Cr2 pairs at 4.87 Å", "energy_meV_per_magnetic_atom": 9.8}, {"order": "spins opposed in all of the Cr1–Cr2 pairs at 3.17 Å, none of the Cr1–V pairs at 3.55 Å, all of the Cr1–Cr1 pairs at 3.84 Å, all of the Cr2–V pairs at 4.68 Å, all at 4.73 Å and all of the Cr1–Cr2 pairs at 4.87 Å", "energy_meV_per_magnetic_atom": 13.6}, {"order": "Cr opposed to V (spins opposed in none of the Cr1–Cr2 pairs at 3.17 Å, all of the Cr1–V pairs at 3.55 Å, none of the Cr1–Cr1 pairs at 3.84 Å, all of the Cr2–V pairs at 4.68 Å, all at 4.73 Å and none of the Cr1–Cr2 pairs at 4.87 Å)", "energy_meV_per_magnetic_atom": 18.0}]}, "structure": {"cell": {"a": 3.707, "b": 9.245, "c": 9.632, "alpha": 104.14, "beta": 100.31, "gamma": 90.1}, "sites": [["Cs", "1a", 0, 0, 0], ["Cr", "2i", 0.1638, 0.4815, 0.3188], ["Cr", "2i", 0.2078, 0.8349, 0.4097], ["V", "1e", 0.5, 0.5, 0], ["Se", "2i", 0.0785, 0.6554, 0.1521], ["Se", "2i", 0.2599, 0.3436, 0.5227], ["Se", "2i", 0.323, 0.0117, 0.6562], ["Se", "2i", 0.402, 0.6669, 0.8222]], "relaxed_in": "r²SCAN", "starting_structure": "a calculated one, made by putting other elements into a structure from the Materials Project or the Crystallography Open Database and relaxing it with the learned potential PET-OMat"}, "ground_state": {"method": "r²SCAN", "program": "dft", "energy_above_hull_meV_per_atom": null}, "notes_on_the_results": {"notes": ["By their coarse meshes of k-points, the list's energies can be several meV off.", "The crystal's relaxation began in space group C2/m with 14 atoms in the primitive cell, and didn't keep that symmetry.", "This is the lowest state found from 37 collinear starts. The list's distances and energies, per Cr or V atom, are from rougher runs with fewer k-points, on the structure relaxed from parallel spins. With the two compared states relaxed and with the full k-points, the best other state (spins opposed in all of the Cr1–Cr2 pairs at 3.17 Å, all of Cr1–V at 3.55 Å, all of Cr1–Cr1 at 3.84 Å, none of Cr2–V at 4.68 Å, none at 4.73 Å and all of Cr1–Cr2 at 4.87 Å) lies 8.0 meV per Cr or V atom higher. The list leaves out further states, from +14.1 up.", "Without a U, the gap in r²SCAN of a compound with moments on an open d shell can be several times too narrow.", "The d electrons can settle in several states here, and a plain start needn't reach the lowest. So after a first relaxation and search of the magnetic orders, the DFT code searched for it, on coarse settings and with no symmetry imposed. The r²SCAN structure and order were then found again, starting from that search's orbitals. A lower state may still exist, as in a larger cell. The starts and orders that this record tells of are the second search's. Each search of the orbitals was also tried with a negligible U, of 10⁻⁶ eV, which can change where it ends. The crystal isn't compared with competing phases, since their orbitals weren't searched in that way."]}}